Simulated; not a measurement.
{"formula": "HfO2", "space_group": "Pca2_1", "property": "point defect", "of": {"defect": "interstitial Cu"}, "method": {"name": "r²SCAN supercell at one k-point, searched from several starting structures in PBEsol, relaxed in VASP, given its energies by single points in our DFT code, corrected for its size, and set against HSE06's band edges, with VASP's changes of energy in a larger supercell of 192 atoms", "program": "VASP 6.6.1 for the supercells' structures, with our DFT code for their energies, our DFT code for the band edges and the permittivity, and pydefect 0.10.1 for the correction", "known_error": "This sort of defect wasn't checked systematically, but donors' levels deeper than 0.1 eV were 0.4 eV from measured ones on average, and anion vacancies' 0.6 eV; formation energies were 0.5 eV off for Schottky and Frenkel pairs, nearly all in halides, and a like calculation of neutral oxygen vacancies was 0.8 eV off; those tests had no larger supercell. All those tests but the oxygen vacancies' had VASP's energies for the supercells, and not our DFT code's. The cells weren't relaxed again in our DFT code, which would usually change the energies only slightly. A capture's relaxation and emission peak are more sensitive to that."}, "notes": ["Charges from +3 to −3 were calculated, in a supercell of 96 atoms whose images lie 10.5 Å apart. There, at one mean-value k-point, away from Γ, VASP relaxed 36 defect structures with PBEsol, and then, with r²SCAN, the best at each charge that the defect held. A relaxation stops, often at its first step in the second functional, once it is predicted to gain under 4 meV more in the first or 8 meV in the second, and that gain is counted. One that runs out of steps may have up to 50 meV left. The size correction (after Kumagai and Oba) uses a static permittivity of 19 to 24 by axis.", "Where Cu has a partly filled d or f shell, its levels are less sure, since r²SCAN misplaces such a shell.", "A charge more negative than −1 would be unusual for this defect, and isn't counted. Its last electrons may be trapped on the host's atoms beside it. Whether a charge more negative than −1 is stable isn't known, since that turns on an energy that this method can't give.", "The remaining notes are on the crystal's structure and ground state.", "The gap in r²SCAN is typically 20 to 30% too narrow, by our tests."], "caution": "Some of these results are doubtful; see the notes after them.", "structure": {"cell": {"a": 5.247, "b": 5.031, "c": 5.06}, "sites": [["Hf", "4a", 0.0325, 0.233, 0], ["O", "4a", 0.133, 0.43, 0.3602], ["O", "4a", 0.2321, 0.9611, 0.7499]], "relaxed_in": "r²SCAN", "starting_structure": "a calculated one from the Materials Project"}, "values": {"host_band_gap_eV": 6.08, "stable_charges": [3, 2, 1, -1], "further_charges_may_be_stable": true, "transition_levels": [{"charges": "+3/+2", "above_valence_band_eV": 0.75, "below_conduction_band_eV": 5.34}, {"charges": "+2/+1", "above_valence_band_eV": 2.0, "below_conduction_band_eV": 4.08}, {"charges": "+1/-1", "above_valence_band_eV": 4.62, "below_conduction_band_eV": 1.46}], "formation_energy_with_fermi_level_at_valence_band_top_eV": {"+3": -2.12, "+2": -1.37, "+1": 0.63, "0": 5.57, "-1": 9.87}, "formation_energy_with_fermi_level_in_mid_gap_eV": 3.67, "growth_for_these_energies": {"favours_the_defect": "most", "chemical_potentials_from_elements_at_0_K_eV": {"Cu": 0.0}, "in_equilibrium_with": ["elemental Cu"]}, "unpaired_electrons": {"+3": 0, "+2": 1, "+1": 0, "-1": 0}, "capture_of_a_carrier": {"charge_before": 2, "captures": "electron", "zero_phonon_line_eV": 4.08, "relaxation_energy_eV": 1.19, "mean_phonon_energy_meV": null, "huang_rhys_factor": null, "classical_barrier_to_nonradiative_capture_eV": null, "emission_peak_if_radiative_eV": 2.9, "emission_width_at_300_K_eV": 0.71}}, "ground_state": {"method": "r²SCAN", "program": "our DFT code", "energy_above_hull_meV_per_atom": 20, "magnetic_order": "none"}, "notes_on_the_results": {"notes": ["Aligned by the mean electrostatic potential, HSE06's valence-band top lies 0.71 eV below r²SCAN's, and its conduction-band bottom 0.47 eV above r²SCAN's, whose gap is 4.90 eV with the supercell's settings. These values leave out spin–orbit coupling, which narrows the ground state's gap by 0.05 eV. Unless it is said below, a deep level stays put while those edges move, so its depth changes by that edge's shift.", "The formation energies and levels are from single points in our DFT code with r²SCAN, at the same k-point, on the structures that VASP relaxed: the perfect cell's and the defect's at charges of +3, +2, +1, 0, −1, −2 and −3. The elements' energies are our DFT code's too, as the chemical potentials are. The structures, the spins, the orbitals that decide which states count, the changes in the larger supercell and the relaxation that follows a capture are VASP's. So are r²SCAN's own gap and band edges above, and the energy by which the perfect crystal traps a carrier, which therefore compares only roughly with the energies here.", "With r²SCAN, VASP also relaxed the states that are stable or nearly so in a larger supercell, of 192 atoms whose images lie 14.3 Å apart, and corrected them likewise. That changed their energies by +0.13 eV at +3, +0.06 eV at +2, 0.00 eV at +1, −0.01 eV at 0, 0.00 eV at −1, −0.01 eV at −2 and −0.17 eV at −3. The results include those changes, while the structures, the relaxation that follows a capture and any other state's energy are the first cell's. Counting from the valence-band top, the first cell alone gave (+3/+2) at 0.82 eV; (+2/+1) at 2.07 eV; (+1/−1) at 4.62 eV; (−1/−3) at 5.45 eV. Not all of that is settled.", "The level (+1/−1) takes more than one electron at once (negative U), and there the charge 0 lies 0.31 eV higher.", "At a charge of +1, it has 5 O at 1.88 to 2.18 Å. At a charge of +2, with one unpaired electron and 54% of the atoms' spin on one Cu, it has 5 O at 1.85 to 2.17 Å. At a charge of +3, it has 5 O at 1.81 to 2.19 Å. At a charge of −1, it has 4 O at 2.01 to 2.38 Å and 1 Hf at 2.44 Å, and one O atom has moved 0.8 Å away from it. At a charge of −3, it has 3 O at 2.05 to 2.31 Å and 2 Hf at 2.38 to 2.45 Å, and one O atom has moved 1.1 Å away from it.", "At a charge of +2 the defect can capture an electron from the conduction-band bottom, which frees 4.08 eV. The atoms then move, and give 1.19 eV to phonons, so the emission peaks at 2.90 eV. Of that relaxation, 0.30 eV is the correction for the cell's size, mostly for the ions' polarisation beyond it. The motion and its forces are only those within the cell. By the forces that set off that motion, the phonons' mean energy is 64 meV, and so the Huang–Rhys factor is 18. That makes the band 0.65 eV wide at half its height in the cold, and 0.71 eV at 300 K. The two states' parabolas cross 1.8 eV up, which is the classical barrier to capture without light. Any error in HSE06's gap passes into these energies. The atoms' path between the two charges isn't known, so the phonons' energy, the Huang–Rhys factor and the barrier can't be trusted. The electron is taken from its band's edge, though by this method it first traps itself in this crystal, by 0.36 eV, which would lower the zero-phonon line by as much. In our tests in GaN, this method's emission peaks were 0.15 to 0.9 eV too low.", "These numbers aren't settled, and are only for information. With the Fermi level at the valence-band top, the formation energy came out at 15.36 eV at a charge of −2 and 20.61 eV at −3. Counted from the valence-band top, the runs put the level (−1/−3) at 5.37 eV.", "With the Fermi level less than 0.71 eV above the valence-band top its energy is below zero, so it would form until it had pushed the Fermi level back.", "By this method, the last hole at a charge of +3 is bound hardly more deeply, if at all, than one that traps itself in the perfect crystal, which gains 0.56 eV with its self-interaction avoided. So it may belong or pass to the host, and that charge may not be stable. No charge more positive than +3 was calculated, though it may reach one, so a level may be missing, and the formation energy too high. Each charge's spin was chosen in PBEsol, at a k-point that splits degenerate levels, so a higher one may be the true one. Only its likeliest places were calculated, so a lower one may have been missed. Only the nearest neighbours are listed, so longer bonds may be left out. HSE06 often makes so wide a gap too narrow, by a few tenths of an eV or, in the widest, by over 2 eV, so levels may lie further from one edge or both than is given, and one just inside the true gap may be missed. The edges' error also passes into the formation energies of charged states, and of those with a shallow or localised carrier.", "The remaining notes are on the crystal's structure and ground state.", "The crystal lies 20 meV per atom above another structure of this formula, a measured one (COD 1528988) in space group P2_1/c."]}, "run_times": {"this_property": ["Our DFT code, r²SCAN single point, 9 runs: from 13 s (12 atoms, 96 k-points) to 88 s (97 atoms, 1 k-point, spin-polarised, charged cell) on 4 vCPUs, summing to 8.2 min.", "Our DFT code, HSE06 single point with band energies (12 atoms, 36 k-points, bands at 10 k-points): 60 s on 16 vCPUs (AMD EPYC).", "Our DFT code, r²SCAN single point with band energies (12 atoms, 128 k-points, bands at 4 k-points): 17 s on 4 vCPUs (AMD EPYC).", "Our DFT code, r²SCAN DFPT Γ-point phonons, permittivity and Born charges with their ground state (12 atoms, 96 k-points, further k-points of its own for the field's response): 32 s on 16 vCPUs (AMD EPYC).", "pydefect, finite-size charge corrections, 46 runs: 2 to 4 s each on 4 vCPUs, summing to 2.1 min.", "Its runs, timed or not, include those on the perfect crystal, and any on an element, but not those behind its hull of competing phases."]}}